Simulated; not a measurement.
{"formula": "Ba2NiPt4Sn3", "space_group": "P-4m2", "property": "magnetic ground state among collinear orders", "method": {"name": "r²SCAN", "program": "dft", "known_error": "On metals of V to Ni other than oxides and halides in our tests, it told rightly whether a magnet has a net moment or is an antiferromagnet in 82 of 96, made strong magnets' net moments 14% too large on average, and gave moments to 13 of 22 that have no magnetic order. Its competing phases and elements may have used any of our builds. Put on one zero, their energies agreed within 0.13 meV per atom in nine of ten, but about one magnetic run in fifty ended in another state."}, "notes": ["The moments are spins alone, and a site's is that within a sphere whose radius is about 0.4 of its atom's shortest bond.", "A label such as Pt3 counts that element's sites, in the structure's order.", "The values with spin–orbit coupling rest on a further run, with no atom moved and the spins started along c. All the others leave it out.", "Moments that are too large can reverse the polarisation's sign, as they do in iron.", "In our tests r²SCAN made most magnetic metals' net moments too large, a few by over half. A weak moment can be several times too large, and even a large one may not be real."], "caution": "Some of these results are doubtful; see the notes after them.", "structure": {"cell": {"a": 4.673, "c": 10.65}, "sites": [["Ba", "2g", 0, 0.5, 0.2445], ["Ni", "1a", 0, 0, 0], ["Pt", "1c", 0.5, 0.5, 0.5], ["Pt", "1d", 0, 0, 0.5], ["Pt", "2g", 0, 0.5, 0.8804], ["Sn", "1b", 0.5, 0.5, 0], ["Sn", "2g", 0, 0.5, 0.6246]], "relaxed_in": "r²SCAN", "starting_structure": "a calculated one from the Alexandria database"}, "values": {"magnetic_order": "ferromagnetic", "kind_of_order_is_decided_in_this_method": false, "net_moment_μB_per_formula_unit": 1.07, "magnetisation_T": 0.054, "site_moments_μB": {"Ni": 0.99, "Pt3": 0.07}, "spin_polarisation_at_fermi_level_percent": -8, "with_spin_orbit": {"sizes_of_spin_moments_μB": {"Ni": 0.99}, "net_spin_moment_μB_per_formula_unit": 1.11}, "without_it_on_the_same_k_points": {"sizes_of_spin_moments_μB": {"Ni": 1.0}, "net_spin_moment_μB_per_formula_unit": 1.14}, "list_of_orders_from_another_structure_or_filling": [{"order": "spins opposed in half of the Ni–Ni pairs at 4.66 Å and all at 10.68 Å", "energy_meV_per_magnetic_atom": -26}, {"order": "spins opposed in half of the Ni–Ni pairs at 4.66 Å and half at 10.68 Å", "energy_meV_per_magnetic_atom": -21}, {"order": "spins opposed in half of the Ni–Ni pairs at 4.66 Å and none at 10.68 Å", "energy_meV_per_magnetic_atom": -18.9}, {"order": "parallel spins", "energy_meV_per_magnetic_atom": 0}, {"order": "spins opposed in all of the Ni–Ni pairs at 4.66 Å and none at 10.68 Å", "energy_meV_per_magnetic_atom": 24}]}, "ground_state": {"method": "r²SCAN", "program": "dft", "energy_above_hull_meV_per_atom": 106}, "notes_on_the_results": {"notes": ["By their coarse meshes of k-points, the list's energies can be several meV off.", "The polarisation is averaged over about 0.1 eV, and is negative since it favours the minority spin.", "The magnetic order is undecided, since an order that lay near or below parallel spins in rougher runs has no final run on this structure. The values are for the lowest that has one.", "This is the lowest state found from eight collinear starts. The list's distances and energies, per Ni, are from rougher runs with fewer k-points, on the structure to which parallel spins first relaxed. With the two compared states relaxed and with the full k-points, the best other state lies 5.4 meV per Ni higher. The list leaves out further states, from +8.1 up.", "Parallel spins gain 39 meV per Ni by a distortion that changes the crystal's symmetry, to which an opposed order led.", "A distortion to a lower symmetry shifts atoms by up to 0.04 Å, which is averaged out in the structure that is given.", "Another order, which lay 18.9 meV per Ni below parallel spins in the rougher runs, has no final run on this state's structure. So their lead may be smaller.", "The list is from before parallel spins gained 39 meV per Ni, so its differences hold much of that gain, and aren't couplings of the spins."]}}